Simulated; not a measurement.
{"formula": "Mg2CdTeSe2", "space_group": "Cmc2_1", "property": "band gap under pressure", "method": {"name": "r²SCAN+rVV10, from cells of slightly less and more volume with the shape and atoms relaxed, at 0 K", "program": "dft", "known_error": "In our tests of r²SCAN on nine mostly stiff crystals without moments, the gap's dE/d ln V was on average 1.0 eV from the measured one and its dE/dP 7 meV per GPa, though a soft crystal's error per GPa can be many times that."}, "notes": ["The slopes leave out spin–orbit coupling, which can change them.", "The remaining notes are on the crystal's structure and ground state.", "The gap in r²SCAN+rVV10 is typically 20 to 30% too narrow, by our tests.", "With spin–orbit coupling a gap in r²SCAN+rVV10 is usually too narrow, so it needn't be nearer the real one than the gap without."], "structure": {"cell": {"a": 13.077, "b": 7.498, "c": 7.064}, "sites": [["Mg", "8b", 0.1778, 0.156, 0], ["Cd", "4a", 0, 0.3163, 0.4743], ["Te", "4a", 0, 0.3206, 0.8734], ["Se", "8b", 0.1733, 0.1613, 0.3641]], "relaxed_in": "r²SCAN+rVV10", "starting_structure": "a calculated one from the Alexandria database"}, "values": {"gap_slope_with_pressure_meV_per_GPa": 80.3, "gap_slope_with_log_volume_eV": -3.8, "least_direct_gap_slope_with_log_volume_eV": -3.8, "hydrostatic_bulk_modulus_GPa": 47.3}, "ground_state": {"method": "r²SCAN+rVV10", "program": "dft", "energy_above_hull_meV_per_atom": 57, "band_gap_eV": 2.45, "band_gap_with_spin_orbit_eV": 2.29, "magnetic_order": "none"}, "notes_on_the_results": {"notes": ["With 2% less and more volume (steps of 0.02 in ln V), and the shape and atoms relaxed, the pressure changes by +0.99 and −0.91 GPa, which is a bulk modulus of 47.3 GPa. Each 1% of volume changes a by 0.33%, b by 0.35% and c by 0.32%.", "The r²SCAN+rVV10 gap changes by +76 meV when squeezed and by −76 meV when stretched, so dE/d ln V is −3.80 eV and dE/dP is 80.3 meV per GPa.", "The gap stays direct, so the least direct gap has nearly the same slope."]}, "run_times": {"this_property": ["r²SCAN+rVV10 relaxation in a fixed cell, 8 runs (12 atoms, 120 k-points): from 22 s (2 steps) to 47 s (4 steps) on 16 vCPUs (AMD EPYC), summing to 4.6 min.", "r²SCAN+rVV10 single point with band energies, 3 runs (12 atoms, 36 k-points, bands at 39 k-points): 13 to 15 s each on 16 vCPUs (AMD EPYC), summing to 42 s.", "Together these used 85 vCPU-minutes."]}}